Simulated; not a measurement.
{"film": "amorphous Ga–Zn oxide (Ga:Zn = 1:1)", "defect": "an oxygen vacancy", "method": "Plane-wave PAW DFT in VASP 6.6.1, with the potentials In_d, Ga_d_GW, Zn, O and H, at 450 eV, in a periodic amorphous cell of about 72 metal atoms, made self-consistent at the one k-point (¼, ¼, ¼). Each run begins with a rough one in PBEsol, which in a charged cell gives a BRMIX warning, as it starts from neutral atoms. Every run is a single point at a structure that r²SCAN relaxed in our DFT code, in a cell that a learned potential had quenched. A defect's structure is a minimum from a search about one site. It needn't be the lowest there, nor its charge the stable one. The cell has one defect for about 100 O, and a uniform background cancels any charge. Its O are matched to the perfect film's by the least movement, which also names any vacant site, and a distance from the defect is from the nearest of that site and its H. The O K edge is the absorption of X-rays by one O's 1s electron, in the dipole approximation, as the mean of three polarisations. The cell is made self-consistent, without spin, with a whole 1s electron or half of one taken from that O and from the cell, in the meta-GGA r²SCAN or LAK. With that density held, the empty levels are found at four special k-points. A line's energy is its level, plus the cost in total energy of the whole hole in the same functional, plus one constant for each method, which puts crystalline ZnO's highest peak at 537.6 eV, the median of seven published spectra, which span 1.1 eV. Lines are Gaussians, 1 eV wide at half height, and there are no vibrations or excitations of a second electron. Everything is for 528 to 548 eV. The edge is where the cross-section first reaches 0.25 Mb, the mean energy is weighted by it, and a peak is a maximum that stands out by 3% of the highest. An initial-state shift is the depth of r²SCAN's 1s level with no hole, less the mean in the perfect cell. For that, the levels of the half of the atoms that lie furthest from the defect are aligned with the perfect cell's. The O is the hydroxyl's, or at a vacancy the one within 4 Å whose level the vacancy changes most, up or down. It's compared with the O at the same site of the perfect film. A film's spectrum would be the mean over all its O. In, Ga and Zn count as bonded to O within 2.65, 2.35 and 2.5 Å, and to H within 2.45, 2.2 and 2.25, and H to O within 1.3.", "film's_making": "The film is modelled by 8 cubic, periodic and stoichiometric cells of 162 atoms, with no surface and no hydrogen of their own. A learned potential cooled each from a melt, at 10 K/ps from 1,900 to 700 K, at no pressure. r²SCAN relaxed the cells to zero pressure, though a cube keeps a shear stress of about 1 GPa, and aged them: it put a vacancy (neutral, and +2) or a proton at each O, or a hydride beside each metal atom, relaxed, undid that and relaxed again, and kept any form that was over 0.04 eV lower with no O–O or metal–metal bond. A wider search can still find lower ones. A sputtered or ALD film isn't made so, and its structure may differ.", "known_errors": "At three sites in r²SCAN with a whole hole, a 3×3×3 mesh in place of the four k-points changed the cross-section by 1% on average, and moved the edge and peaks by at most 0.1 eV, though a faint peak can come or go. No larger cell was tried, and no second code has repeated a spectrum.", "lab_check": "Six measured peaks of crystalline β-Ga₂O₃, In₂O₃ and Mg(OH)₂ were compared with our nearest ones. On the scale that we had fixed beforehand, from the highest peaks of ZnO and MgO, r²SCAN's with a whole hole were 1.0 eV off on average, or 30% of the peaks' spacing, which misses our bar of 15%. That matched different peaks of MgO, so after seeing the spectra we set the scale here on ZnO alone. On it the miss is 0.5 eV (15%) with a whole hole in either functional, which is no fresh test. Half a hole does as well on the oxides, but gives no separate first peak in the hydroxide. The heights weren't checked, and we found no measured spectrum of a film like these or of a defect.", "series": "O K edges: oxygen vacancies in amorphous Ga–Zn oxide (Ga:Zn = 1:1)", "cell": {"name": "cell 8, site 161", "atoms_with_no_defect": "Ga36 Zn36 O90", "side_Å": 12.65, "film's_density_g/cm³": 5.17}, "charge": "0", "metals_about_the_vacant_site_in_the_perfect_film": "Ga3", "atoms_within_4_Å_of_the_defect_or_described_below,_by_their_numbers_in_this_cell,_xyz_in_Å": "the vacant site: 0.00 0.00 0.00; Ga 10: 0.56 1.29 0.56; O 93: -1.13 0.57 0.97; Ga 11: 0.91 0.07 -1.65; Ga 3: -1.68 -1.10 0.45; O 110: -1.02 -2.34 -0.79; O 95: -0.56 -0.02 -2.87; O 154: 1.71 1.61 2.01; O 122: 0.41 3.09 -0.03; O 91: 1.68 -1.61 -2.12; Zn 60: -2.84 1.46 0.39; O 103: 3.23 -0.59 0.52; O 76: -3.31 -0.51 -0.19; O 87: 1.81 1.42 -2.63; Zn 63: 2.88 -2.02 -0.65; Zn 39: 0.81 2.95 -1.92; O 144: 0.34 -0.21 3.64; O 141: -2.29 -2.18 1.85; Zn 48: -1.71 1.47 -2.93; O 140: -2.80 2.06 -1.42; Zn 36: 0.61 -3.30 -1.68; Zn 38: 0.47 -2.03 3.23", "about_this_form": ["The perfect film here is a lower form of the cell, to which the search for this defect led.", "The film doesn't go back once this defect is undone, so its changes include a lasting rearrangement."], "O": "atom 87", "is": "the most changed O within 4 Å", "neighbours_(and_how_many_O_each_metal_has)": "Ga at 1.82 Å (4 O), Ga at 1.90 Å (3 O), Zn at 1.96 Å (4 O)", "from_the_defect_Å": 3.5, "in_the_perfect_film": "Ga at 1.84 Å (4 O), Ga at 1.86 Å (4 O), Zn at 1.95 Å (4 O)", "moved_from_there_Å": 0.68, "initial-state_shift_in_r²SCAN_eV": -0.24, "of_which_the_change_from_the_perfect_film_eV": -0.43, "absorption_in_the_perfect_film": {"cross-section_in_Mb_at_every_0.5_eV_from_528_eV": {"r²SCAN, whole hole": "0.00 0.00 0.00 0.00 0.00 0.00 0.00 0.01 0.05 0.17 0.39 0.65 0.83 0.92 0.96 0.97 0.91 0.83 0.99 1.27 1.26 0.99 0.85 0.78 0.61 0.48 0.40 0.33 0.30 0.29 0.28 0.29 0.29 0.28 0.27 0.31 0.35 0.37 0.38 0.36 0.32", "r²SCAN, half a hole": "0.00 0.00 0.00 0.00 0.00 0.00 0.01 0.03 0.09 0.19 0.33 0.48 0.59 0.69 0.82 0.91 0.83 0.79 1.09 1.51 1.51 1.28 1.23 1.13 0.94 0.76 0.59 0.50 0.45 0.39 0.39 0.39 0.35 0.32 0.34 0.36 0.39 0.42 0.43 0.38 0.35", "LAK, whole hole": "0.00 0.00 0.00 0.00 0.00 0.00 0.00 0.01 0.06 0.18 0.40 0.64 0.82 0.91 0.95 0.96 0.90 0.84 0.99 1.21 1.19 0.94 0.81 0.75 0.59 0.47 0.39 0.33 0.29 0.27 0.27 0.28 0.29 0.28 0.27 0.30 0.35 0.37 0.37 0.34 0.30"}, "peaks_in_eV_(and_Mb)": {"r²SCAN, whole hole": "535.3 (0.98), 537.7 (1.32), 546.9 (0.38)", "r²SCAN, half a hole": "535.5 (0.91), 537.7 (1.57), 546.8 (0.43)", "LAK, whole hole": "535.3 (0.96), 537.7 (1.25), 546.7 (0.37)"}, "edge_eV": {"r²SCAN, whole hole": 532.7, "r²SCAN, half a hole": 532.72, "LAK, whole hole": 532.67}, "mean_energy_eV": {"r²SCAN, whole hole": 538.66, "r²SCAN, half a hole": 539.14, "LAK, whole hole": 538.63}}, "absorption_with_the_defect": {"cross-section_in_Mb_at_every_0.5_eV_from_528_eV": {"r²SCAN, whole hole": "0.00 0.00 0.00 0.00 0.00 0.00 0.02 0.07 0.16 0.32 0.50 0.62 0.67 0.71 0.82 0.89 0.89 0.96 1.16 1.19 0.99 0.81 0.70 0.66 0.66 0.59 0.47 0.41 0.40 0.37 0.34 0.35 0.37 0.36 0.34 0.31 0.30 0.30 0.30 0.30 0.31", "r²SCAN, half a hole": "0.00 0.00 0.00 0.00 0.00 0.02 0.06 0.11 0.21 0.33 0.44 0.52 0.55 0.62 0.74 0.79 0.80 0.94 1.20 1.35 1.28 1.09 0.99 0.99 0.94 0.77 0.64 0.59 0.54 0.47 0.45 0.46 0.45 0.43 0.39 0.36 0.36 0.35 0.34 0.34 0.36", "LAK, whole hole": "0.00 0.00 0.00 0.00 0.00 0.00 0.03 0.08 0.17 0.33 0.50 0.60 0.65 0.72 0.82 0.86 0.86 0.94 1.12 1.15 0.95 0.78 0.68 0.64 0.63 0.57 0.46 0.41 0.39 0.36 0.33 0.34 0.36 0.34 0.32 0.30 0.29 0.30 0.29 0.29 0.30"}, "peaks_in_eV_(and_Mb)": {"r²SCAN, whole hole": "537.3 (1.21)", "r²SCAN, half a hole": "537.6 (1.35)", "LAK, whole hole": "537.3 (1.17)"}, "edge_eV": {"r²SCAN, whole hole": 532.32, "r²SCAN, half a hole": 532.17, "LAK, whole hole": 532.26}, "mean_energy_eV": {"r²SCAN, whole hole": 538.67, "r²SCAN, half a hole": 539.07, "LAK, whole hole": 538.63}}, "change_from_the_perfect_film_eV": {"edge": {"r²SCAN, whole hole": -0.39, "r²SCAN, half a hole": -0.55, "LAK, whole hole": -0.41}, "mean energy": {"r²SCAN, whole hole": 0.01, "r²SCAN, half a hole": -0.07, "LAK, whole hole": 0.0}}, "run_times": ["r²SCAN ground state, with core levels and field gradients, in VASP, 2 runs (161 to 162 atoms): 673 to 943 s each on 16 vCPUs (AMD EPYC, Intel Xeon).", "r²SCAN single point with a core hole, and its absorption at that density, in VASP, 2 runs (161 to 162 atoms): 1,573 to 1,679 s each on 16 vCPUs (AMD EPYC).", "r²SCAN single point with half a core hole, and its absorption at that density, in VASP, 2 runs (161 to 162 atoms): 1,566 to 2,036 s each on 16 vCPUs (AMD EPYC).", "LAK single point with a core hole, and its absorption at that density, in VASP, 2 runs (161 to 162 atoms): 1,925 to 2,148 s each on 16 vCPUs (AMD EPYC).", "LAK ground state, with core levels and field gradients, in VASP, 2 runs (161 to 162 atoms): 415 to 608 s each on 16 vCPUs (AMD EPYC, Intel Xeon)."]}